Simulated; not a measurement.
{"formula": "Rb2KCo2F7", "space_group": "Imm2", "property": "effective masses", "method": {"name": "r²SCAN+U without spin–orbit coupling or phonons, as the bare bands' conductivity masses, averaged over each edge's carriers at 300 K", "program": "The DFT code and BoltzTraP2 26.3.1"}, "notes": ["A carrier's mass is the harmonic mean over directions.", "The distance to the next band is the least at one k-point, among the states within 0.1 eV of the edge.", "The moments are held in their order, which a real crystal may have lost at 300 K. Another order, even of nearly the same energy, can halve or double a heavy mass.", "Values are capped at 50 mₑ. A heavier mass is only rough, and the interpolation's noise can make it far too light.", "These masses can depend strongly on the U, and with the same U two codes differed by a quarter in one of our tests. Real carriers in such a crystal may hop as small polarons, which are left out.", "The remaining notes are on the crystal's structure and ground state.", "In our tests on five chlorides and bromides, the gap in r²SCAN with a U was up to 1.5 eV too narrow. We have tested no fluoride, whose gap may be several eV too narrow.", "r²SCAN+U can choose the wrong magnetic order, or give one to a crystal that really has none.", "With a U, an order of the d orbitals can distort a crystal far more than it really does."], "caution": "Some of these results are doubtful; see the notes after them.", "values": {"electron_mass_mₑ": "over 50", "electron_masses_by_direction_mₑ": {"along c": "over 50", "along a": "over 50", "along b": "over 50"}, "electron_density_of_states_mass_mₑ": 47, "effective_density_of_conduction_states_at_300_K_per_cm3": 8.1e+21, "distance_to_the_next_conduction_band_of_its_spin_eV": 0.0, "hole_mass_mₑ": 27, "hole_masses_by_direction_mₑ": {"along c": 17, "along a": 18, "along b": "over 50"}, "hole_density_of_states_mass_mₑ": 22, "effective_density_of_valence_states_at_300_K_per_cm3": 2.5e+21, "distance_to_the_next_valence_band_of_its_spin_eV": 0.0}, "structure": {"cell": {"a": 4.104, "b": 21.818, "c": 4.104}, "sites": [["Rb", "4d", 0, 0.1841, 0], ["K", "2a", 0, 0, 0.0055], ["Co", "4d", 0, 0.407, 0.0014], ["F", "2b", 0, 0.5, 0.9976], ["F", "4d", 0, 0.0911, 0.5021], ["F", "4d", 0, 0.3138, 0.0034], ["F", "4d", 0, 0.4088, 0.5015]], "relaxed_in": "r²SCAN+U (U = 2.3 eV on Co)", "starting_structure": "a calculated one from the Alexandria database"}, "ground_state": {"method": "r²SCAN+U", "program": "dft", "energy_above_hull_meV_per_atom": 0, "magnetic_order": "antiferromagnetic"}, "notes_on_the_results": {"notes": ["Electrons: 280 mₑ along c, 280 along a and 16000 along b, with a harmonic mean of 410. Their density-of-states mass, with all bands and valleys, is 47.1 mₑ. At the edge's own wavevector, the next band of its spin lies 0.01 eV higher. Among the states within 0.1 eV of the edge, that vertical distance falls to zero.", "Holes: 17.4 mₑ along c, 18.0 along a and 10000 along b, with a harmonic mean of 26.5. Their density-of-states mass, with all bands and valleys, is 21.6 mₑ. Two bands of one spin meet at the edge, to within 5 meV.", "The magnetic cell is twice as large as the crystal's primitive cell. That folds the bands, so the next band can be the same one, brought from another wavevector.", "The remaining notes are on the crystal's structure and ground state.", "The crystal's structure is within 0.1 Å of space group I4/mmm.", "The crystal's relaxation began in space group I4/mmm with 12 atoms in the primitive cell, and didn't keep that symmetry."], "on_the_method": {"known_error": "We have no test on magnets or on bands as narrow as its electrons' and holes', whose masses depend strongly on the functional and the U, and whose real carriers often hop as small polarons."}}, "run_times": {"this_property": ["r²SCAN+U single point with band energies, 5 runs (24 atoms, 112 k-points, spin-polarised): from 56 s (bands at 2 k-points) to 6.5 min (bands at 320 k-points) on 16 vCPUs (Intel Xeon), summing to 18 min.", "BoltzTraP2, band interpolation and Boltzmann transport (24 atoms, 12 bands, 144 irreducible k-points): 5 s on 4 vCPUs (AMD EPYC).", "Together these used 4.7 vCPU-hours."]}}